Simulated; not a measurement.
{"material": "amorphous Si₆₈N₃₂ at 2.447 g/cm³", "nominal_atomic_percent": {"N": 32.0, "Si": 68.0}, "how_its_cells_were_made": "Learned potentials (NEPs) cooled 6 melts of about 100 atoms (starting temperature 3100 to 3300 K) at 5.5 to 23 K/ps, at the stated density. Of several coolings of each, the amorphous one of lowest energy was annealed by the learned potential PET-MAD. The amorphous ones were 5 from NEP89 and 1 from the NEP fitted to PBEsol. VASP, in r²SCAN+rVV10 without spin, then relaxed each glass's atoms at 0 K. Springs hindered gas molecules from forming while it was hot. The density is an input. So fast a quench leaves far more dangling bonds than a real film has, and the composition may really crystallise or unmix.", "cell": "Number 6 of 6. One cell's values scatter about the glass's.", "atoms_in_the_cell": {"N": 32, "Si": 68}, "structure": {"method": "A learned potential's quench, last relaxed in r²SCAN+rVV10 by our DFT code.", "cubic_cell_side_angstrom": 11.696, "positions_angstrom": {"N": [[1.4, 5.14, 10.89], [6.91, 1.06, 0.65], [4.04, 4.79, 0.09], [3.71, 3.87, 2.92], [0.09, 11.2, 4.1], [0.76, 3.76, 8.64], [9.55, 9.75, 5.39], [3.13, 3.06, 9.84], [10.16, 10.27, 8.08], [6.2, 3.81, 1.55], [6.72, 1.71, 3.36], [8.95, 2.44, 1.67], [11.28, 6.42, 9.15], [5.43, 6.07, 2.33], [2.36, 1.34, 3.46], [4.4, 1.56, 1.56], [8.3, 5.29, 3.05], [0.15, 2.36, 4.67], [0.16, 8.63, 6.36], [10.85, 1.22, 8.97], [2.26, 6.47, 8.51], [10.24, 0.68, 6.15], [0.91, 11.33, 7.33], [9.53, 3.64, 9.22], [2.04, 2.96, 0.91], [7.6, 6.3, 0.65], [9.18, 0.25, 3.56], [8.57, 6.86, 9.79], [9.13, 2.88, 4.49], [10.37, 3.31, 6.94], [9.23, 7.67, 7.28], [0.07, 1.34, 1.96]], "Si": [[10.21, 9.02, 6.82], [2.95, 7.89, 0.65], [2.63, 11.37, 10.52], [4.86, 3.08, 9.67], [10.96, 0.06, 7.64], [3.07, 2.4, 2.25], [0.02, 7.85, 10.32], [3.9, 11.64, 8.44], [5.1, 5.28, 10.35], [10.02, 0.65, 10.49], [3.52, 9.11, 10.4], [6.05, 2.09, 1.79], [2.22, 0.82, 7.09], [0.98, 6.48, 0.36], [5.84, 2.8, 6.59], [9.4, 8.23, 10.61], [10.93, 2.9, 8.54], [11.13, 0.15, 0.86], [0.7, 3.89, 3.92], [0.64, 1.08, 3.58], [2.25, 2.91, 8.28], [9.34, 10.96, 2.11], [5.14, 9.64, 8.8], [4.53, 7.57, 2.28], [7.33, 4.81, 6.35], [0.45, 3.03, 1.61], [9.19, 10.34, 9.56], [7.5, 5.81, 10.7], [2.58, 3.96, 11.29], [9.96, 5.74, 2.26], [7.63, 7.34, 6.54], [5.41, 7.81, 7.4], [4.58, 8.56, 5.33], [1.13, 9.82, 3.63], [2.87, 10.11, 5.21], [6.89, 10.97, 9.6], [8.8, 4.62, 4.56], [6.17, 11.2, 0.21], [0.63, 7.83, 4.81], [2.3, 10.0, 1.54], [8.71, 3.82, 10.7], [5.99, 9.59, 2.12], [8.93, 7.39, 1.04], [8.5, 1.85, 3.27], [3.96, 6.01, 8.26], [10.38, 2.32, 5.58], [8.22, 8.97, 2.52], [0.97, 5.42, 9.22], [1.44, 9.65, 7.04], [9.19, 4.39, 7.65], [11.0, 5.76, 4.35], [3.04, 7.07, 4.24], [3.75, 4.06, 6.73], [0.74, 10.24, 11.46], [6.09, 10.29, 4.47], [5.75, 1.09, 4.72], [8.05, 9.03, 4.83], [3.95, 0.03, 0.7], [10.03, 3.75, 1.01], [4.67, 4.65, 1.71], [5.85, 1.29, 8.59], [3.28, 0.76, 4.87], [6.98, 5.34, 1.98], [1.92, 8.21, 8.93], [9.7, 6.45, 8.47], [10.17, 11.26, 4.82], [8.34, 1.85, 0.11], [2.97, 4.63, 4.35]]}}, "density": {"method": "It's an input.", "g_per_cm3": 2.45}, "pressure": {"method": "The static pressure at that density, in r²SCAN+rVV10 by our DFT code.", "known_error": "It was within 1.5 GPa of VASP's in 19 films. It depends on the quench, and isn't a prediction of a deposited film's stress.", "gpa": -3.5}, "thermal_conductivity": {"method": "Calculated by the harmonic theory of Allen and Feldman, in r²SCAN+rVV10 without spin, by our plane-wave PAW DFT code. That relaxed the cell's atoms again at its volume, to 0.003 eV/Å, and found its force constants by perturbation theory, at 500 eV and the k-point (¼, ¼, ¼). They were interpolated to 4×4×4 wavevectors. The long-ranged forces of the Born charges are left out in this cell, where the filled and empty levels at that k-point, which may be a defect's, lie within 0.5 eV, and the levels there are smeared by 0.05 eV. A mode's diffusivity sums its couplings to the others by the heat flux, and we gave that sum's delta function a Gaussian's standard deviation of 1.3 meV, which is four spacings of the lower half of the modes. The modes have Bose–Einstein statistics, and the structure is frozen at every temperature. Anharmonicity, the long free paths of sound waves, any electrons' heat and a film's interfaces are left out.", "known_error": "It failed its check, and can read far too low. For 17 films of silicon nitride, silicon and carbon at room temperature, it gave a median 0.7 of the measured value, and 0.4 to 1.0 for eight in ten. It told them apart no better than one constant does. Hydrogenated silicon came out at a third of the measured value, and a bulk diamond-like carbon at under a tenth. Three carbon films read 0.8 to 1.5 at room temperature, and 0.4 to 0.9 at 100 K.", "cautions": ["Some of these results are doubtful; see the notes after them."], "at_300_k_w_per_m_k": 0.824, "along_x_y_and_z_at_300_k_w_per_m_k": [0.815, 0.852, 0.806], "by_temperature_w_per_m_k": {"100 K": 0.416, "150 K": 0.594, "200 K": 0.707, "250 K": 0.778, "300 K": 0.824, "400 K": 0.879, "500 K": 0.908, "600 K": 0.925}, "notes_on_the_results": {"cautions": ["In this cell, halving or doubling the Gaussian changes the value at 100 K by 17%."]}}, "run_times": ["r²SCAN+rVV10 relaxation, perturbation theory and Allen–Feldman sums in our DFT code (100 atoms): 653 s on 16 vCPUs (AMD EPYC)."]}